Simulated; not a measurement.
{"material": "amorphous As₄₈Si₈Se₂₆Te₁₈", "nominal_atomic_percent": {"As": 48.0, "Se": 26.0, "Si": 8.0, "Te": 18.0}, "how_its_cells_were_made": "A learned potential (a NEP) cooled 6 melts of about 100 atoms (starting temperature 1200 K) at 0.7 K/ps, under 0.3 GPa, and another, PET-MAD, annealed them. VASP, in r²SCAN+rVV10 without spin, then relaxed each glass's atoms and volume at 0 K. The melts were cooled under a load, which was chosen to bring six trial glasses near their measured densities. So fast a quench leaves more disorder than a real glass has, and the composition may really crystallise or unmix.", "cell": "Number 4 of 6. One cell's values scatter about the glass's.", "atoms_in_the_cell": {"As": 48, "Se": 26, "Si": 8, "Te": 18}, "structure": {"method": "A learned potential's quench, last relaxed in r²SCAN+rVV10 by our DFT code.", "cubic_cell_side_angstrom": 14.428, "positions_angstrom": {"As": [[1.09, 4.9, 0.45], [2.6, 0.63, 11.16], [2.96, 9.15, 6.27], [9.69, 9.88, 7.87], [13.54, 0.23, 7.28], [1.68, 11.36, 11.29], [0.93, 8.71, 3.12], [7.19, 2.93, 4.1], [5.37, 4.49, 0.64], [1.03, 13.27, 6.38], [11.35, 0.65, 10.25], [3.76, 6.98, 5.35], [9.34, 7.84, 2.5], [12.76, 2.66, 10.69], [6.03, 11.52, 14.38], [13.89, 7.66, 4.86], [9.88, 4.5, 9.27], [10.0, 11.75, 2.82], [7.64, 6.97, 9.36], [6.17, 8.79, 10.09], [6.05, 12.47, 2.24], [2.03, 10.68, 8.96], [9.77, 8.21, 9.69], [2.42, 0.7, 13.7], [2.65, 12.99, 8.21], [11.93, 9.62, 1.06], [1.83, 12.81, 0.08], [8.22, 10.24, 0.27], [0.53, 2.25, 7.5], [10.04, 12.18, 5.3], [7.25, 10.59, 7.92], [0.97, 9.11, 14.32], [8.22, 10.05, 2.73], [11.23, 4.49, 11.39], [11.23, 14.08, 12.51], [8.46, 2.5, 9.84], [1.62, 8.95, 11.95], [4.81, 0.21, 1.96], [5.03, 6.23, 7.35], [7.63, 6.47, 3.7], [7.01, 7.65, 7.05], [13.71, 5.39, 8.69], [5.37, 7.61, 12.13], [4.33, 5.41, 2.68], [7.66, 0.4, 6.72], [13.84, 13.22, 0.64], [7.52, 2.84, 7.52], [4.1, 7.87, 8.97]], "Se": [[5.08, 4.01, 4.5], [9.04, 13.07, 12.36], [8.66, 6.35, 5.9], [0.32, 5.14, 2.76], [13.8, 2.18, 12.84], [4.95, 0.18, 10.78], [1.29, 6.61, 8.12], [2.3, 10.36, 4.33], [6.18, 0.86, 4.86], [12.03, 6.48, 7.32], [13.98, 3.53, 5.66], [10.79, 11.63, 9.05], [3.84, 6.31, 10.81], [3.0, 3.05, 10.99], [4.76, 0.32, 13.97], [12.26, 9.5, 4.76], [13.69, 12.4, 2.93], [10.97, 2.94, 7.73], [7.26, 12.39, 9.53], [11.65, 4.68, 0.53], [4.27, 9.92, 0.42], [13.1, 1.83, 1.97], [4.12, 11.37, 11.38], [6.77, 3.58, 11.19], [9.12, 9.57, 11.6], [5.16, 2.56, 7.97]], "Si": [[0.73, 8.4, 6.77], [13.44, 10.12, 2.88], [5.06, 2.4, 10.23], [11.98, 4.42, 6.28], [12.18, 2.53, 14.42], [9.11, 11.63, 10.59], [12.75, 4.07, 2.46], [3.87, 9.42, 12.61]], "Te": [[7.18, 2.83, 1.42], [10.0, 1.65, 13.65], [4.3, 12.47, 6.28], [13.28, 7.57, 0.05], [7.46, 11.76, 5.59], [13.66, 13.92, 9.76], [8.41, 13.54, 1.75], [7.96, 7.59, 0.26], [9.98, 0.38, 5.48], [2.7, 6.94, 0.27], [13.09, 11.12, 13.66], [5.64, 8.22, 3.92], [2.25, 1.13, 5.86], [14.05, 10.32, 7.97], [10.85, 4.57, 4.04], [3.07, 3.31, 1.43], [13.09, 6.35, 11.03], [2.5, 13.54, 2.5]]}}, "density": {"method": "The volume that VASP's r²SCAN+rVV10 gave after the learned potential's quench.", "known_error": "It was about 4% under the measured density in 32 chalcogenide glasses and films.", "g_per_cm3": 4.52}, "thermal_conductivity": {"method": "Calculated by the harmonic theory of Allen and Feldman, in r²SCAN+rVV10 without spin, by our plane-wave PAW DFT code. That relaxed the cell's atoms again at its volume, to 0.003 eV/Å, and found its force constants by perturbation theory, at 300 eV and Γ. They were interpolated to 4×4×4 wavevectors, with the long-ranged forces of the Born charges. A mode's diffusivity sums its couplings to the others by the heat flux, and we gave that sum's delta function a Gaussian's standard deviation of 0.4 meV, which is four spacings of the lower half of the modes. The modes have Bose–Einstein statistics, and the structure is frozen at every temperature. Anharmonicity, the long free paths of sound waves, any electrons' heat and a film's interfaces are left out.", "known_error": "It usually reads low, and it failed its check on changes. For about 35 chalcogenide glasses and films at room temperature, it gave a median of about 0.75 of the measured value, and 0.6 to 1.15 for eight in ten. Most bulk selenides read about 0.7, as did Ge₂Sb₂Te₅, the best-measured film, while one laboratory's films and two Te-rich glasses mostly read high. It followed the changes among bulk Ge–Ga–Se glasses, but among like tellurides it did worse than assuming none. Other temperatures are unchecked, and many such glasses soften or crystallise below 600 K.", "at_300_k_w_per_m_k": 0.125, "along_x_y_and_z_at_300_k_w_per_m_k": [0.107, 0.125, 0.143], "by_temperature_w_per_m_k": {"100 K": 0.115, "150 K": 0.12, "200 K": 0.123, "250 K": 0.124, "300 K": 0.125, "400 K": 0.125, "500 K": 0.126, "600 K": 0.126}}, "dielectric_response": {"method": "Perturbation theory in r²SCAN+rVV10 by our DFT code, on one shifted k-point, with the ions' part from the harmonic modes at Γ. One soft mode can dominate that part in a cell.", "known_error": "These weren't checked against measurements, and defect levels in a quenched cell's gap can inflate them. In 99 chalcogenide cells the electronic constant was a median 6% above that of a method in VASP, and the static one 9%. In this cell, the program warned that the k-points may be too few for this response.", "electronic_dielectric_constant": 9.65, "static_dielectric_constant": 13.8, "mean_born_charges_e": {"As": 0.6, "Se": -1.19, "Si": 2.21, "Te": -0.87}}, "run_times": ["r²SCAN+rVV10 relaxation, perturbation theory with a field and Allen–Feldman sums in our DFT code (100 atoms): 995 s on 16 vCPUs (AMD EPYC)."]}